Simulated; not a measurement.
{"film": "amorphous In–Ga–Zn oxide (In:Ga:Zn = 1:1:4)", "defect": "one H in an oxygen vacancy", "method": "Plane-wave PAW DFT in VASP 6.6.1, with the potentials In_d, Ga_d_GW, Zn, O and H, at 450 eV, in a periodic amorphous cell of about 72 metal atoms, made self-consistent at the one k-point (¼, ¼, ¼). Each run begins with a rough one in PBEsol, which in a charged cell gives a BRMIX warning, as it starts from neutral atoms. Every run is a single point at a structure that r²SCAN relaxed in our DFT code, in a cell that a learned potential had quenched. A defect's structure is a minimum from a search about one site. It needn't be the lowest there, nor its charge the stable one. The cell has one defect for about 100 O, and a uniform background cancels any charge. Its O are matched to the perfect film's by the least movement, which also names any vacant site, and a distance from the defect is from the nearest of that site and its H. r²SCAN and LAK are meta-GGAs, and HSE06 is a screened hybrid. A shift is a core electron's binding energy, as XPS sees it, less its element's mean in the perfect cell. An initial-state shift has no hole, and is that of the depth of r²SCAN's 1s level, for the metals too. A shift with the hole comes from the cost in total energy of taking an electron from one atom's O 1s, In 3d, Ga 2p or Zn 2p shell and out of the cell, while the valence electrons relax, without spin, and the atoms and the other core electrons are held. That cost less the 1s level's depth is set against its mean over eight O, or two atoms of that metal, drawn at random from the perfect cell, and the difference is added to the initial-state shift. A defect's cell is aligned with the perfect one on the levels of the half of the atoms that lie furthest from the defect. The atoms described are any hydroxyl's O, the nearest metal to any H on metal and, where electrons are trapped, the nearby metal or pair of metals whose spheres gain most s electrons in r²SCAN. Beside an H, those must also match the metals that hold the electrons in our DFT code. If that leaves no O or no metal, the most changed one is added, which is that within 4 Å whose 1s level the defect moves most, up or down. In, Ga and Zn count as bonded to O within 2.65, 2.35 and 2.5 Å, and to H within 2.45, 2.2 and 2.25, and H to O within 1.3.", "film's_making": "The film is modelled by 6 cubic, periodic and stoichiometric cells of 156 atoms, with no surface and no hydrogen of their own. A learned potential cooled each from a melt, at 10 K/ps from 1,900 to 700 K, at no pressure. 2 more of this film's cells were dropped for beginning to crystallise. r²SCAN relaxed the cells to zero pressure, though a cube keeps a shear stress of about 1 GPa, and aged them: it put a vacancy (neutral, and +2) or a proton at each O, or a hydride beside each metal atom, relaxed, undid that and relaxed again, and kept any form that was over 0.04 eV lower with no O–O or metal–metal bond. A wider search can still find lower ones. A sputtered or ALD film isn't made so, and its structure may differ.", "known_errors": "An initial-state shift can have the wrong sign beside a defect: in our first 450 or so defects, r²SCAN's hole added 0.4 to 1.0 eV at a hydroxyl, and took 0.3 to 1.0 eV from a metal with trapped electrons, 0.2 ± 0.1 from a hydride's metal and 0.1 ± 0.2 from an O beside a vacancy. Beside a charged defect that was alone, with no free carriers, the shifts would be roughly 0.2 eV higher for each positive charge and lower for each negative one, which can be 100% of them, and that isn't added. The few drawn atoms leave the zero of the shifts with a hole unsure by about 0.04 eV, or 8% of a shift of 0.5 eV. In five defects' cells, a cutoff of 600 eV or four k-points moved r²SCAN's shifts by at most 0.01 eV, or 2% of their mean size. Between gases, such shifts were within about 5% of those of PySCF with all electrons, though each metal had only two or three gases. No larger cell was tried, and no second code has repeated a film.", "lab_check": "Against hydroxyls' measured O 1s shifts in eight crystalline hydroxides and oxyhydroxides, r²SCAN's were 14% (0.16 eV) off on average, mostly too small, which passes our bar of 25%. LAK's and HSE06's were 12% off. In amorphous InGaZnO₄, ZnGa₂O₄ and ZnAl₂O₄, seven separations of O 1s from a metal's line, less the same in that metal's own oxide, were 92% (0.23 eV) off in r²SCAN, which misses that bar, though the sources themselves scatter by 0.1 to 0.3 eV. The shifts of metal–metal bonds in GaSe and InSe had the right sign and were 33% too small, but are too few for a test. No shift at a vacancy or a hydride was checked.", "series": "XPS shifts: single H atoms in oxygen vacancies in amorphous In–Ga–Zn oxide (In:Ga:Zn = 1:1:4)", "cell": {"name": "cell 3, site 145", "atoms_with_no_defect": "In12 Ga12 Zn48 O84", "side_Å": 12.46, "film's_density_g/cm³": 5.7}, "charge": "−1", "hydrogen_is": "H on metal", "metals_about_the_vacant_site_in_the_perfect_film": "GaZn2", "atoms_within_4_Å_of_the_defect_or_described_below,_by_their_numbers_in_this_cell,_xyz_in_Å": "the vacant site: 1.48 -0.71 -2.96; H 155: 0.00 0.00 0.00; Zn 66: 1.45 -2.29 -2.99; Zn 27: 0.29 0.69 1.45; Zn 29: 0.96 -0.09 -4.41; Zn 68: 0.18 0.47 -1.59; Zn 52: 3.18 0.07 -2.10; O 141: -1.37 -1.28 -1.52; O 106: -0.53 0.84 -3.39; O 73: 1.86 1.51 -1.56; Ga 12: -2.64 -0.61 -0.38; O 89: 1.81 1.78 1.31; O 112: -1.38 1.72 1.91; O 121: 4.41 -1.13 -3.00; O 79: 2.72 -3.08 -1.60; O 86: -2.70 1.19 -0.71; O 92: 0.01 -0.47 3.07; O 123: 2.66 -3.18 -4.46; O 80: 1.68 1.68 -5.11; O 77: -2.68 -1.28 1.36; Ga 18: -2.09 2.53 0.41; Zn 63: -1.83 -0.66 -3.25; O 153: 1.50 -2.73 1.19; O 98: -0.07 -3.66 -2.68; Zn 48: -1.99 -0.03 2.73; O 139: 0.76 -0.90 6.19; O 93: 4.02 1.64 -3.42; O 111: 3.74 -0.46 -0.24; Zn 53: 4.18 -3.02 -2.97; In 8: 2.16 2.79 -3.30; Zn 46: 1.53 -1.72 2.81; Zn 58: 3.00 -2.19 0.14; O 117: -0.90 3.58 -0.50; Zn 47: 3.66 1.23 -5.29; In 2: 2.68 -2.06 6.20; Zn 35: 3.42 0.68 1.45; Zn 49: -1.45 -3.22 -1.35; Ga 19: 2.68 2.71 -0.23", "about_this_form": ["A wider search in r²SCAN has since found a lower form at this site and charge.", "In r²SCAN this form's highest filled level lies over the conduction edge or within 0.3 eV of it, so in a larger cell the band may take its electrons.", "Its H is bonded as at charge +1, and metals nearby trap the two further electrons. Except in Ga-rich films with no In, such forms nearly always lie over their site's form at +1 in HSE06, even with the Fermi level at the conduction edge.", "The film doesn't go back once this defect is undone, so its changes include a lasting rearrangement."], "atoms": [{"line": "O 1s of atom 73", "is": "the most changed O within 4 Å", "neighbours_(and_how_many_O_each_metal_has)": "Zn at 1.97 Å (3 O), Ga at 1.97 Å (5 O), Zn at 2.03 Å (4 O), In at 2.19 Å (6 O)", "from_the_defect_Å": 2.66, "in_the_perfect_film": "Ga at 1.89 Å (5 O), Zn at 1.93 Å (4 O), Zn at 2.11 Å (5 O), In at 2.17 Å (6 O)", "moved_from_there_Å": 0.13, "initial-state_shift_in_r²SCAN_eV": 0.08, "of_which_the_change_from_the_perfect_film_eV": 0.41, "shift_with_the_hole_eV": {"r²SCAN": -0.18, "LAK": -0.23, "HSE06": -0.23}}, {"line": "Zn 2p of atom 27", "is": "the nearest metal to an H on metal", "neighbours": "O at 1.88, 2.01 and 2.02 Å; H at 1.63 Å; nearest metal Zn at 2.72 Å", "from_the_defect_Å": 1.63, "in_the_perfect_film": "O at 1.87, 1.94, 2.03 and 2.04 Å; nearest metal Zn at 2.75 Å", "moved_from_there_Å": 0.08, "initial-state_shift_in_r²SCAN_eV": 0.49, "of_which_the_change_from_the_perfect_film_eV": 0.58, "shift_with_the_hole_eV": {"r²SCAN": 0.23, "LAK": 0.18, "HSE06": 0.21}}, {"line": "Zn 2p of atom 66", "is": "a metal with a share of the trapped electrons", "neighbours": "O at 2.04, 2.07 and 2.11 Å; nearest metal Zn at 2.67 Å", "from_the_defect_Å": 1.57, "in_the_perfect_film": "O at 1.91, 1.96, 2.00 and 2.04 Å; nearest metal Zn at 2.79 Å", "moved_from_there_Å": 0.37, "s_electrons_gained_in_r²SCAN": 0.07, "initial-state_shift_in_r²SCAN_eV": 0.64, "of_which_the_change_from_the_perfect_film_eV": 0.82, "shift_with_the_hole_eV": {"r²SCAN": -0.01, "LAK": -0.03, "HSE06": -0.08}}, {"line": "Zn 2p of atom 29", "is": "a metal with a share of the trapped electrons", "neighbours": "O at 2.03, 2.03 and 2.04 Å; nearest metal Zn at 2.67 Å", "from_the_defect_Å": 1.66, "in_the_perfect_film": "O at 1.96, 1.96, 1.97 and 2.03 Å; nearest metal Zn at 2.87 Å", "moved_from_there_Å": 0.35, "s_electrons_gained_in_r²SCAN": 0.05, "initial-state_shift_in_r²SCAN_eV": 0.66, "of_which_the_change_from_the_perfect_film_eV": 0.71, "shift_with_the_hole_eV": {"r²SCAN": -0.01, "LAK": -0.03, "HSE06": -0.09}}], "other_atoms_within_4_Å": {"columns": "the atom (and its neighbours), its distance from the defect in Å, its initial-state shift in r²SCAN, and the change in that from the perfect film, in eV", "rows": ["Zn 68 (3 O and 1 H, was 4 O) 1.67 0.97 1.15", "Zn 52 (4 O, was 5 O) 2.07 0.28 0.81", "O 141 (GaZn3, was GaZn2) 2.41 0.12 0.08", "O 106 (Zn4) 2.58 -0.11 -0.12", "Ga 12 (4 O) 2.74 -0.07 -0.14", "O 89 (GaZn3) 2.85 -0.34 0.04", "O 112 (GaZn3) 2.92 0.31 0.04", "O 121 (GaZn2) 2.96 -0.44 0.15", "O 79 (Zn4) 3.00 -0.07 -0.07", "O 86 (Ga2Zn) 3.04 0.13 -0.01", "O 92 (Zn4) 3.11 0.27 -0.14", "O 123 (InZn3) 3.12 0.18 -0.03", "O 80 (In2Zn2) 3.22 -0.13 -0.06", "O 77 (InGaZn2) 3.27 0.40 -0.34", "Ga 18 (4 O) 3.30 -0.06 0.00", "Zn 63 (4 O) 3.31 -0.01 -0.22", "O 153 (Zn3, was Zn4) 3.34 -0.70 -0.34", "O 98 (InZn3) 3.34 0.15 -0.25", "Zn 48 (4 O) 3.38 0.36 -0.16", "O 139 (InZn3) 3.39 -0.02 -0.13", "O 93 (In2Zn2) 3.49 -0.42 -0.04", "O 111 (Zn4) 3.55 -0.48 -0.02", "Zn 53 (4 O) 3.56 0.16 -0.12", "In 8 (6 O) 3.59 -0.51 0.08", "Zn 46 (4 O) 3.64 0.16 -0.16", "Zn 58 (4 O) 3.71 -0.47 -0.06", "O 117 (InGaZn) 3.72 -0.16 0.05", "Zn 47 (4 O) 3.74 -0.07 0.00", "In 2 (5 O) 3.76 0.06 0.01", "Zn 35 (5 O) 3.77 -0.28 0.01", "Zn 49 (4 O) 3.78 -0.30 -0.20", "Ga 19 (5 O) 3.82 -0.14 0.19"]}, "initial-state_shifts_in_r²SCAN_of_the_cell's_83_O": {"mean_change_from_the_perfect_film_of_the_18_within_4_Å_eV": -0.04, "greatest_eV": {"here": 0.68, "at_the_same_sites_in_the_perfect_film": 0.78}, "number_over_+0.8_eV": {"here": 0, "at_the_same_sites_in_the_perfect_film": 0}}, "rough_addition_to_the_shifts_beside_the_defect_if_it_were_alone,_with_no_background_or_free_carriers,_as_a_point_charge_in_the_film's_calculated_static_permittivity_eV": -0.22, "mean_seconds_for_one_hole_on_16_vCPUs,_with_the_last_two_starting_from_r²SCAN's_orbitals": {"the start in PBEsol": 206, "r²SCAN": 310, "LAK": 391, "HSE06": 2356}, "run_times": ["r²SCAN ground state, with core levels and field gradients, in VASP, 2 runs (156 atoms): 456 to 579 s each on 16 vCPUs (AMD EPYC, Intel Xeon).", "single points with a core hole in r²SCAN, then LAK, then HSE06, in VASP, 4 runs (156 atoms): 1,873 to 3,999 s each on 16 vCPUs (AMD EPYC).", "LAK ground state, with core levels and field gradients, in VASP (156 atoms): 751 s on 16 vCPUs (AMD EPYC).", "HSE06 ground state, with core levels and field gradients, in VASP (156 atoms): 3,690 s on 16 vCPUs (AMD EPYC)."]}